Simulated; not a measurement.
{"formula": "Na4ThS4", "space_group": "C2/m", "property": "spin–orbit splittings at the band edges", "method": {"name": "r²SCAN with spin–orbit coupling", "program": "dft", "known_error": "In our tests on 11 semiconductors with no atom heavier than tellurium, r²SCAN's split-off energies were typically 5% under the measured ones (in Carrier and Wei, arXiv:cond-mat/0403409), while its gaps are usually too narrow, and its spin splittings have had only one test against measurement (Sakano et al., arXiv:1205.3005)."}, "notes": ["The bands, and so the gap, were made self-consistent with spin–orbit coupling, with no atom moved.", "The crystal has an inversion, which with time reversal keeps every level twofold, so no band's spins are split.", "Coordinates of k are in the reciprocal axes of the conventional cell.", "The remaining notes are on the crystal's structure and ground state.", "The gap in r²SCAN+rVV10 is typically 20 to 30% too narrow, by our tests."], "structure": {"cell": {"a": 13.54, "b": 4.158, "c": 9.911, "beta": 122.08}, "sites": [["Na", "4i", 0.2035, 0, 0.8183], ["Na", "4i", 0.3622, 0, 0.6089], ["Th", "2a", 0, 0, 0], ["S", "4i", 0.212, 0, 0.2848], ["S", "4i", 0.4207, 0, 0.1134]], "relaxed_in": "r²SCAN+rVV10", "starting_structure": "a calculated one from the Alexandria database"}, "values": {"r²SCAN_gap_without_the_coupling_eV": 3.02, "r²SCAN_gap_with_the_coupling_eV": 3.01, "valence_top_at": "zone-boundary point k = (1, 0, −0.5)", "conduction_bottom_at": "zone-boundary point k = (1, 0, 0)", "valence_spin_splitting_meV": 0, "valence_spin_splitting_coefficient_α_eV_Å": 0, "conduction_spin_splitting_meV": 0, "conduction_spin_splitting_coefficient_α_eV_Å": 0}, "ground_state": {"method": "r²SCAN+rVV10", "program": "dft", "energy_above_hull_meV_per_atom": 49, "magnetic_order": "none"}, "notes_on_the_results": {"notes": ["Without the coupling, neither edge is a threefold level that lies clear of the other bands, so no split-off energy is given."]}, "run_times": {"this_property": ["r²SCAN single point, 2 runs (9 atoms): 8 s (48 k-points) and 17 s (180 k-points) on 4 vCPUs (Intel Xeon).", "r²SCAN single point with band energies, 2 runs (9 atoms, 48 k-points): 7 s (bands at 21 k-points) and 25 s (bands at 90 k-points) on 4 vCPUs (Intel Xeon).", "r²SCAN+SOC single point with band energies (9 atoms, 48 k-points, with a search for the band edges over many further k-points): 8 s on 16 vCPUs (Intel Xeon).", "Together these used 5.9 vCPU-minutes."]}}